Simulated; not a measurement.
{"formula": "Ca2Co17", "space_group": "R-3m", "property": "plasma frequency and Fermi velocity", "method": {"name": "r²SCAN", "program": "The DFT code and BoltzTraP2 26.3.1", "known_error": "In our tests on 28 metals, its plasma frequencies missed the measured ones by 13% in the median and were mostly too high, most of all in the magnets Fe and FeSn, at 1.7 and 2.6 times the measured."}, "notes": ["BoltzTraP2 interpolated the bands from 2128 irreducible k-points. The sums over the Fermi surface are at 300 K, without spin–orbit coupling. The plasma frequency is Drude's, unscreened. All electrons are taken to have one mean free path λ, which isn't calculated. Correlations that make electrons heavier are left out.", "These are the figures of the magnetic order that is given, and can change much with that order.", "The remaining notes are on the crystal's structure and ground state.", "r²SCAN puts the magnetic metals Cr, Fe and Co too low in energy beside many of their compounds, so one that has been made can seem unstable, most of all where that element is among its competing phases.", "r²SCAN can give a metal moments that are too large, or that the real one lacks, and can choose the wrong order."], "values": {"plasma_frequency_eV": 4.17, "rms_fermi_velocity_1e5_m_per_s": 3.51, "resistivity_times_mean_free_path_1e-16_ohm_m2": 16.7, "lowest_plasma_frequency_eV": 4.1, "highest_plasma_frequency_eV": 4.31, "resistivity_times_mean_free_path_along_best_axis_1e-16_ohm_m2": 15.8, "resistivity_times_mean_free_path_along_worst_axis_1e-16_ohm_m2": 17.1, "spin_polarisation_of_current_percent": 89}, "structure": {"cell": {"a": 8.305, "c": 12.12}, "sites": [["Ca", "6c", 0, 0, 0.3455], ["Co", "6c", 0, 0, 0.0949], ["Co", "9d", 0.5, 0, 0.5], ["Co", "18f", 0.288, 0, 0], ["Co", "18h", 0.1636, 0.8364, 0.1769]], "relaxed_in": "r²SCAN", "starting_structure": "a calculated one from the Alexandria database"}, "ground_state": {"method": "r²SCAN", "program": "dft", "energy_above_hull_meV_per_atom": 44, "magnetic_order": "ferromagnetic"}, "notes_on_the_results": {"notes": ["The plasma frequency is 4.10 eV in the ab plane and 4.31 along c, with a root mean square of 4.17.", "The resistivity times λ is 17.1 × 10⁻¹⁶ Ω m² in the ab plane and 15.8 along c, with a harmonic mean of 16.7.", "The mean plasma frequency is 4.06 eV for the majority spin and 0.98 eV for the minority spin, which add in squares. In these sums the two spins have 0.13 and 0.56 states per eV and atom, with root-mean-square velocities of 7.87 and 0.91 × 10⁵ m/s. With one relaxation time, the current's spin polarisation is 89%, in favour of the majority spin."]}, "run_times": {"this_property": ["r²SCAN single point with band energies, 25 runs (19 atoms, 400 k-points, spin-polarised): from 59 s (bands at 50 k-points) to 3.5 min (bands at 212 k-points) on 16 vCPUs (Intel Xeon), summing to 49 min.", "BoltzTraP2, band interpolation and Boltzmann transport, 5 runs (19 atoms, 23 bands): from 22 s (672 irreducible k-points) to 43 s (2,128 irreducible k-points) on 4 vCPUs, summing to 2.3 min.", "Together these used 13 vCPU-hours."]}}